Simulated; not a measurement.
{"formula": "IrSiS", "space_group": "P2_1/c", "property": "point defect", "of": {"defect": "O on S's site"}, "method": {"name": "r²SCAN supercell at one k-point, searched from several starting structures in PBEsol, corrected for its size, and set against HSE06's band edges", "program": "VASP 6.6.1, with our DFT code for the band edges and the permittivity, and pydefect 0.10.1 for the correction"}, "notes": ["Charges from +2 to −2 were calculated, in a supercell of 72 atoms whose images lie 11.2 Å apart. There, at one mean-value k-point, away from Γ, VASP relaxed 16 defect structures with PBEsol, and then, with r²SCAN, the best at each charge that the defect held. A relaxation stops, often at its first step in the second functional, once it is predicted to gain under 4 meV more in the first or 8 meV in the second, and that gain is counted. One that runs out of steps may have up to 50 meV left. The size correction (after Kumagai and Oba) uses a static permittivity of 15.9 to 17.2 by axis.", "O₂ is taken as no richer than at 1000 K and 1 bar, and all else is at 0 K.", "The remaining notes are on the crystal's structure and ground state.", "The gap in r²SCAN is typically 20 to 30% too narrow, by our tests."], "caution": "Some of these results are doubtful; see the notes after them.", "values": {"host_band_gap_eV": 1.81, "stable_charges": [0], "further_charges_may_be_stable": true, "transition_levels": [], "formation_energy_with_fermi_level_at_valence_band_top_eV": {"0": 2.84, "-2": 6.59}, "formation_energy_with_fermi_level_in_mid_gap_eV": 2.84, "growth_for_these_energies": {"favours_the_defect": "most", "chemical_potentials_from_elements_at_0_K_eV": {"O": -3.93, "S": -0.62}, "in_equilibrium_with": ["solid Ir₃Si₂ (structure by analogy)", "solid Ir₂S₃ from the Materials Project", "solid SiO₂ from the Materials Project"]}}, "structure": {"cell": {"a": 5.861, "b": 5.896, "c": 5.954, "beta": 111.6}, "sites": [["Ir", "4e", 0.2283, 0.005, 0.2079], ["Si", "4e", 0.1606, 0.1304, 0.8164], ["S", "4e", 0.3392, 0.6126, 0.1355]], "relaxed_in": "r²SCAN", "starting_structure": "a guess, made by putting other elements into another crystal's structure, and relaxing or resizing it with learned potentials"}, "ground_state": {"method": "r²SCAN", "program": "our DFT code", "energy_above_hull_meV_per_atom": 0, "magnetic_order": "none"}, "notes_on_the_results": {"notes": ["Aligned by the mean electrostatic potential, HSE06's valence-band top lies 0.35 eV below r²SCAN's, and its conduction-band bottom 0.18 eV above r²SCAN's, whose gap is 1.28 eV with the supercell's settings. These values leave out spin–orbit coupling, which narrows the ground state's gap by 0.08 eV. Unless it is said below, a deep level stays put while those edges move, so its depth changes by that edge's shift.", "The defect is neutral at every Fermi level, with no level in the gap. No negative state was found to be stable in the gap (though the crossing (0/−2) lies only 0.06 eV inside the conduction band).", "At a charge of 0, it has 1 Si at 1.71 Å and 3 Ir at 2.44 to 2.66 Å, where S had 1 Si at 2.27 Å and 3 Ir at 2.44 to 2.48 Å, and lies 0.3 Å off the site.", "These further numbers aren't settled. A state at a charge of −1 isn't counted, since a carrier is too loosely held for this method to be trusted on its energy. If it is counted, then by r²SCAN's own states, at 0, −1 and −2, (0/−1) lies 0.04 eV below the conduction-band bottom. A carrier in a wide orbital is counted from its band edge there, and moves with it from r²SCAN to HSE06. The energy of so spread an electron depends on the cell. At its one k-point, the perfect crystal's lowest empty level lies 0.17 eV above the conduction-band bottom.", "At a charge of −2, where it isn't stable, the last carriers may be the band's own, which only so small a cell holds near the defect. An electron that might trap itself beside it wasn't sought. Only the nearest neighbours are listed, so longer bonds may be left out."], "on_the_method": {"known_error": "This sort of defect wasn't checked systematically, but donors' levels deeper than 0.1 eV were 0.4 eV from measured ones on average, and anion vacancies' 0.6 eV; formation energies were 0.5 eV off for Schottky and Frenkel pairs, nearly all in halides, and a like calculation of neutral oxygen vacancies was 0.8 eV off."}}, "run_times": {"this_property": ["Our DFT code, r²SCAN single point (12 atoms, 48 k-points): 5 s on 4 vCPUs (AMD EPYC).", "Our DFT code, HSE06 single point with band energies (12 atoms, 80 k-points, bands at 7 k-points): 2.7 min on 16 vCPUs (Intel Xeon).", "Our DFT code, r²SCAN single point with band energies (12 atoms, 96 k-points, bands at 4 k-points): 16 s on 4 vCPUs (Intel Xeon).", "Our DFT code, r²SCAN DFPT Γ-point phonons, permittivity and Born charges with their ground state (12 atoms, 128 k-points, further k-points of its own for the field's response): 1.7 min on 16 vCPUs (AMD EPYC).", "pydefect, finite-size charge corrections, 15 runs: 1 to 3 s each on 4 vCPUs (AMD EPYC), summing to 31 s.", "Its runs, timed or not, include those on the perfect crystal, and any on an element, but not those behind its hull of competing phases."]}}